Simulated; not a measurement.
{"formula": "Cs3ScBi2", "space_group": "Ibam", "property": "electric field gradients and quadrupole couplings", "method": {"name": "r²SCAN+rVV10", "program": "dft", "known_error": "In our tests on 74 crystals, 83 quadrupole couplings of various elements lay typically 10% from the measured ones, and within 25% four times in five, though small ones can be far off."}, "notes": ["The gradients are for atoms at rest. Vzz is the tensor's principal value of largest size. A coupling is the size of eQVzz/h, for the isotope's tabulated quadrupole moment Q (Stone, IAEA, INDC(NDS)-0833, 2021, and for Bi arXiv:2503.19488). A site's number counts its element's sites in the structure's order. The gradients are calculated with harder PAW data than usual, which can change the gradients at elements other than Bi by about a tenth.", "Spin–orbit coupling is left out, which can move the gradients at and beside Bi. In our tests it moved some heavy elements' by next to nothing, and Bi's in Bi₂Se₃ by over half.", "The remaining notes are on the crystal's structure and ground state.", "The ground state's two gaps alone don't show whether spin–orbit coupling has inverted the bands.", "Without spin–orbit coupling, the gap in r²SCAN+rVV10 of a compound of Pb, Bi or Po can be far wider than the real one, as it is in PbTe and Bi₂Te₃.", "With spin–orbit coupling a gap in r²SCAN+rVV10 is usually too narrow, unless the bands are inverted, so it needn't be nearer the real one than the gap without."], "values": {"sites": {"Cs1": {"Vzz_1e21_V_per_m2": -16.3, "asymmetry": 0.13, "isotope": "133Cs", "quadrupole_coupling_size_MHz": 1.36, "highest_NQR_line_MHz": 0.29}, "Cs2": {"Vzz_1e21_V_per_m2": 8.9, "asymmetry": 0.71, "isotope": "133Cs", "quadrupole_coupling_size_MHz": 0.738, "highest_NQR_line_MHz": 0.15}, "Sc": {"Vzz_1e21_V_per_m2": -1.86, "asymmetry": 0.49, "isotope": "45Sc", "quadrupole_coupling_size_MHz": 9.92, "highest_NQR_line_MHz": 2.07}, "Bi": {"Vzz_1e21_V_per_m2": 13.9, "asymmetry": 0.43, "Vzz_axis": "at 82° to its shortest bond (to Sc)", "isotope": "209Bi", "quadrupole_coupling_size_MHz": 142, "highest_NQR_line_MHz": 23.4}}}, "structure": {"cell": {"a": 9.112, "b": 16.795, "c": 7.61}, "sites": [["Cs", "4a", 0, 0, 0.25], ["Cs", "8j", 0.2248, 0.321, 0], ["Sc", "4b", 0.5, 0, 0.25], ["Bi", "8j", 0.1791, 0.5932, 0]], "relaxed_in": "r²SCAN+rVV10", "starting_structure": "a guess, made by putting other elements into another crystal's structure, and relaxing or resizing it with learned potentials"}, "ground_state": {"method": "r²SCAN+rVV10", "program": "dft", "energy_above_hull_meV_per_atom": 0, "magnetic_order": "none"}, "notes_on_the_results": {"notes": ["By Löwdin's projections, Bi's p orbital along the axis of Vzz holds 1.32 electrons, and the two across it 1.36 each on average. These counts move charge from anions to cations, so they compare only between sites with like neighbours, and to about 0.03 electron. In our tests an imbalance of under 0.2 electron followed the gradient poorly."]}, "run_times": {"this_property": ["r²SCAN+rVV10 single point with electric field gradients (12 atoms, 75 k-points, 800 eV cutoff): 3.2 min on 4 vCPUs (Intel Xeon).", "r²SCAN+rVV10 single point (12 atoms, 75 k-points): 96 s on 4 vCPUs (Intel Xeon).", "Together these used 19 vCPU-minutes."]}}